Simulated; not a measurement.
{"material": "P6₃/mcm Ti₅Si₃(0001) on P-62m Pt₂Ge(10-10)", "family": "joints between two conductors", "design": {"substrate": "Pt2Ge", "film": "Ti5Si3", "fit": 1}, "method": "One abrupt interface between two stoichiometric slabs in vacuum, at 0 K, with the film strained to the substrate. Indices are on the axes of each space group's standard setting. Each crystal was relaxed beforehand in r²SCAN+rVV10 in VASP. The learned potential PET-MAD ranked its faces and endings, and with D3 chose the arrangement, and but for magnetic metals and some other magnets set the film's thinning and inner displacements and each slab's far face, which DFT holds as they are. r²SCAN+rVV10 in our DFT code (PAW, 480 eV, dipole correction) relaxed up to 6 Å on each side of the interface, and the same atoms of each slab alone, for up to three pairs of endings. The values are those of the pair with the highest work of separation less the cost of its two cuts, which is the potential's less what the bare slabs gain in DFT.", "check_against_measurements": {"summary": "The works were compared with published values for 30 pairs. The 6 pairs of solid elements, whose values rest on estimated surface energies, were 0.27 J/m² off (root mean square), but the 24 of a metal on a carbide, nitride or boride, mostly measured as liquid drops and then raised by 28% (the median by which the solid metals' calculated surface energies exceed their liquids' measured surface tensions), were 1.3 J/m² too high on average, and their differences hardly beat predicting none (1.15 against 1.26 J/m²). The work functions of 41 faces, nearly all of elements, were 0.31 eV off, and 0.11 eV too low on average. Works between other compounds, and the distance, are unchecked. About a fifth of the library was added after this comparison: most of its magnets, ordered alloys and semimetals, every crystal of over 24 atoms, and those with Pr, Nd or a noble gas.", "properties": {"work of separation": {"bar": "missed, with an error in a change of 1.18 J/m², against a bar of 0.45 and 1.44 for predicting no change", "least_change_taken_as_resolved": "1.45 J/m²"}, "contact potential": {"bar": "missed, with an error in a change of 0.41 eV, against a bar of 0.30 and 0.82 for predicting no change", "least_change_taken_as_resolved": "0.45 eV"}}}, "warnings": ["Nothing tests how far the two crystals would react in time, or whether this interface could be grown. Other faces, endings or oxygen contents can give very different values."], "caution": "Some of these results are doubtful; see the notes after them.", "substrate": {"formula": "Pt2Ge", "space_group": "P-62m", "lattice_lengths_A": [6.712, 6.712, 3.548], "face": "(10-10)", "cells_in_the_ending": 1, "outer_planes_before_relaxing": "PtGe, Pt at 0.6 Å, Pt₂Ge at 2.2 Å", "on_the_relaxed_bare_face": "each element's outermost atom lies at a depth of 0.0 Å for Ge and 0.0 Å for Pt", "bare_work_function_eV": 5.13}, "film": {"formula": "Ti5Si3", "space_group": "P6_3/mcm", "lattice_lengths_A": [7.44, 7.44, 5.104], "face": "(0001)", "cells_in_the_ending": 1, "outer_planes_before_relaxing": "Ti₂, Ti₃Si₃ at 1.3 Å, Ti₂ at 2.6 Å", "on_the_relaxed_bare_face": "each element's outermost atom lies at a depth of 0.0 Å for Ti and 1.1 Å for Si", "note": "The lattice lengths are the unstrained crystal's, and the bare levels the strained film's.", "bare_work_function_eV": 2.9}, "fit": "1 cell of Ti₅Si₃(0001) on 2 of Pt₂Ge(10-10), with [2-1-10] along [0001], in 47.6 Å² and 76 atoms; the film is strained by +4.2% and −4.6% in the plane and +0.2% along its normal", "values": {"work_of_separation_J_per_m2": 4.87, "shortest_distance_across_A": 2.38, "contact_potential_eV": -2.24}, "standard_errors": {}, "definitions": {"work_of_separation_J_per_m2": "The energy to part the interface into two relaxed slabs, with the film still strained.", "shortest_distance_across_A": "The shortest distance between an atom of the substrate and one of the film.", "contact_potential_eV": "The film's work function less the substrate's, on the bare faces that join."}, "search": ["the learned potential PET-MAD, with D3's dispersion, relaxed 32 placings of 3 pairs of endings, and has a work of separation of 5.20 J/m² for this one", "Pt₂Ge ends, before relaxing and in one cell of its face, in PtGe, Pt at 0.6 Å, Pt₂Ge at 2.2 Å", "Ti₅Si₃ ends, before relaxing and in one cell of its face, in Ti₂, Ti₃Si₃ at 1.3 Å, Ti₂ at 2.6 Å"], "other_endings": ["in the same DFT with Ti₅Si₃ ending in Ti, Ti₃Si₃ at 1.3 Å, Ti₂ at 2.6 Å (the cut goes through a plane of Ti₂, and leaves it partly filled, with Ti), which ranks 0.51 J/m² behind: contact potential −1.87 eV and work of separation 4.41 J/m², with a bare work function of 3.26 eV for Ti₅Si₃ and Si–Pt nearest across (its joined cell's furthest atom, of Pt, moved 1.84 Å; less sure, for a rearranged joined cell)", "in the same DFT with Ti₅Si₃ ending in Ti₃Si₃, Ti₂ at 1.3 Å, Ti₃Si₃ at 2.6 Å, which ranks 1.21 J/m² behind: contact potential −0.74 eV and work of separation 3.65 J/m², with a bare work function of 4.39 eV for Ti₅Si₃ and Si–Pt nearest across (its joined cell's furthest atom, of Pt, moved 1.36 Å; less sure, for a rearranged joined cell)"], "bonding": "shortest distance across 2.38 Å (Si–Pt, the film's atom first); contacts within 1.17 times their covalent radii and 0.7 Å of both atoms' shortest: Si–Pt 8.4 per nm² at 2.38–2.77 Å, Ti–Pt 33.6 per nm² at 2.56–3.09 Å, Ti–Ge 12.6 per nm² at 2.57–3.08 Å", "structure": {"cell_A": [[-7.096, 0.0, 0.0], [-3.548, -6.712, 0.0], [0.0, 0.0, 35.84]], "symbols": "Pt Ge Pt Pt Pt Ge Pt Ge Pt Pt Ge Pt Pt Pt Ge Pt Ge Pt Pt Ge Pt Pt Pt Ge Pt Ge Pt Pt Ge Pt Pt Pt Ge Pt Ge Pt Ti Ti Ti Si Si Si Ti Ti Ti Ti Ti Si Si Si Ti Ti Ti Ti Ti Si Si Si Ti Ti Ti Ti Ti Si Si Si Ti Ti Ti Ti Ti Si Si Si Ti Ti", "substrate_atoms": 36, "positions_from_the_learned_potential_A": [[-7.13, -5.21, 6.65], [-5.36, -0.32, 6.63], [-5.36, -2.89, 6.98], [-7.13, -0.99, 8.32], [-5.36, -5.43, 8.78], [-7.13, -3.51, 8.6], [-5.36, -2.47, 10.23], [-1.7, -0.13, 10.66], [-7.12, -4.65, 10.86], [-7.03, -1.24, 12.1], [-5.56, -3.49, 12.44], [-5.12, -5.82, 12.96], [-6.89, -4.43, 14.67], [-5.28, -2.05, 14.35], [-3.55, -0.13, 14.4], [-1.61, -0.94, 17.04], [-5.13, -4.96, 16.35], [-6.34, -2.61, 17.0], [-3.58, -5.21, 6.65], [-1.81, -0.32, 6.63], [-1.81, -2.89, 6.98], [-3.59, -0.99, 8.32], [-8.91, -5.43, 8.78], [-3.58, -3.51, 8.6], [-1.81, -2.47, 10.23], [-5.24, -0.13, 10.66], [-3.57, -4.65, 10.86], [-3.53, -1.19, 12.12], [-2.08, -3.36, 12.5], [-8.84, -5.72, 12.9], [-3.42, -4.21, 14.74], [-1.66, -1.76, 14.31], [-6.87, -0.13, 14.56], [-10.0, -6.03, 16.97], [-8.59, -3.42, 16.14], [-4.28, -0.94, 16.63], [-5.69, -0.92, 28.97], [-8.18, -2.6, 29.08], [-4.63, -5.95, 29.08], [-2.99, -0.92, 29.03], [-9.45, -5.05, 29.21], [-5.9, -3.51, 29.2], [-7.26, -5.38, 28.08], [-3.7, -3.18, 28.08], [-1.71, -0.92, 26.61], [-9.84, -5.93, 26.64], [-6.29, -2.63, 26.63], [-4.38, -0.92, 26.68], [-8.62, -3.56, 26.66], [-5.07, -5.0, 26.67], [-3.7, -3.13, 25.39], [-7.25, -5.43, 25.39], [-5.62, -0.93, 24.11], [-8.19, -2.63, 24.11], [-4.63, -5.92, 24.11], [-2.97, -0.92, 24.11], [-9.43, -4.99, 24.11], [-5.89, -3.56, 24.11], [-7.24, -5.43, 22.84], [-3.7, -3.12, 22.84], [-1.76, -0.92, 21.55], [-9.86, -5.94, 21.58], [-6.31, -2.62, 21.57], [-4.41, -0.92, 21.57], [-8.61, -3.57, 21.57], [-5.07, -4.98, 21.56], [-3.68, -3.11, 20.27], [-7.24, -5.45, 20.27], [-5.63, -0.93, 19.06], [-8.19, -2.66, 19.07], [-4.66, -5.92, 19.07], [-3.05, -0.92, 19.01], [-9.42, -4.97, 19.13], [-5.85, -3.62, 19.11], [-7.36, -5.33, 17.6], [-3.62, -3.21, 17.62]], "relaxed_positions_A": [[-7.13, -5.21, 6.65], [-5.36, -0.32, 6.63], [-5.36, -2.89, 6.98], [-7.13, -0.99, 8.32], [-5.36, -5.43, 8.78], [-7.13, -3.51, 8.6], [-5.36, -2.47, 10.23], [-1.7, -0.13, 10.66], [-7.12, -4.65, 10.86], [-7.05, -1.23, 12.12], [-5.59, -3.45, 12.44], [-5.18, -5.79, 12.93], [-6.87, -4.39, 14.7], [-5.32, -2.03, 14.35], [-3.57, -0.09, 14.41], [-1.69, -0.98, 17.07], [-5.14, -4.96, 16.4], [-6.39, -2.57, 17.04], [-3.58, -5.21, 6.65], [-1.81, -0.32, 6.63], [-1.81, -2.89, 6.98], [-3.59, -0.99, 8.32], [-8.91, -5.43, 8.78], [-3.58, -3.51, 8.6], [-1.81, -2.47, 10.23], [-5.24, -0.13, 10.66], [-3.57, -4.65, 10.86], [-3.54, -1.19, 12.14], [-2.11, -3.33, 12.5], [-8.83, -5.68, 12.88], [-3.45, -4.23, 14.76], [-1.71, -1.76, 14.36], [-6.93, -0.11, 14.53], [-10.04, -6.14, 16.98], [-8.61, -3.45, 16.14], [-4.3, -0.98, 16.6], [-5.69, -0.95, 29.01], [-8.18, -2.63, 29.12], [-4.63, -5.98, 29.12], [-2.99, -0.95, 29.07], [-9.45, -5.08, 29.26], [-5.9, -3.54, 29.25], [-7.26, -5.41, 28.12], [-3.7, -3.2, 28.12], [-1.71, -0.95, 26.66], [-9.84, -5.95, 26.68], [-6.29, -2.66, 26.68], [-4.38, -0.95, 26.72], [-8.62, -3.59, 26.7], [-5.07, -5.02, 26.71], [-3.7, -3.16, 25.43], [-7.25, -5.46, 25.44], [-5.62, -0.96, 24.16], [-8.19, -2.66, 24.16], [-4.63, -5.95, 24.15], [-2.97, -0.95, 24.15], [-9.43, -5.02, 24.16], [-5.89, -3.59, 24.15], [-7.24, -5.46, 22.88], [-3.7, -3.15, 22.88], [-1.77, -0.95, 21.58], [-9.86, -5.95, 21.61], [-6.31, -2.66, 21.6], [-4.42, -0.95, 21.61], [-8.62, -3.6, 21.61], [-5.07, -5.01, 21.6], [-3.68, -3.15, 20.3], [-7.24, -5.46, 20.29], [-5.6, -0.96, 19.13], [-8.21, -2.7, 19.11], [-4.67, -5.94, 19.1], [-3.04, -0.94, 19.07], [-9.43, -5.02, 19.12], [-5.85, -3.64, 19.09], [-7.38, -5.38, 17.58], [-3.62, -3.23, 17.64]], "largest_force_eV_per_A": 0.03}, "notes_on_the_results": {"warnings": ["The joined cell has rearranged, moving an atom of Pt in Pt₂Ge by 2.2 Å, and another search could end elsewhere."]}, "run_times": ["structure search with the learned potential PET-MAD and D3 (76 atoms): 266 s on 16 vCPUs (AMD EPYC).", "r²SCAN+rVV10 relaxation of a slab in our DFT code, 7 runs (36 to 76 atoms): 76 to 360 s each on 16 vCPUs (AMD EPYC).", "r²SCAN+rVV10 single point of a slab in our DFT code, 7 runs (36 to 76 atoms): 59 to 261 s each on 16 vCPUs (AMD EPYC, Intel Xeon)."]}